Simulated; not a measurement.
{"material": "amorphous SiO₂/largely crystalline HfO₂ with an oxide layer of 75% P and 25% Dy", "family": "dipole layers between amorphous silica and largely crystalline hafnia", "design": {"dopant": "Dy", "codopant": "P", "share": 75}, "added_cations_1e14_per_cm2": {"Dy": 1.81, "P": 5.44}, "method": "Learned potentials made this structure. NEP89 quenched the two films, and PET-MAD relaxed them, and then, with every mass set to 25 u, melted the middle of the stack at 5000 K, held it at 3200 K for 4.5 ps, cooled it to 1400 K in 9 ps and then to 100 K, and relaxed it. r²SCAN in our DFT code at 500 eV (PAW, Γ point, dipole correction) then relaxed it for up to 12 steps, towards 0.12 eV/Å. Atoms tagged 0 stayed where the potentials put them, and those tagged 2 moved as one body. The undoped stacks' and crystalline oxides' values were calculated beforehand in our DFT code, with the same PAW files. A threshold shift is the vacuum step of a blank, which is the same stack with a layer of HfO₂, less this stack's. The learned potential is poor for open 4f shells, so it melted Y in place of Dy, and only the DFT relaxation tells the two apart. There Dy is trivalent, with its 4f electrons held in the core, so their levels are left out of the gap. In trials with P alone, no chain of bonds joined the silica to the hafnia in 3 of 16 cells. The shift of such a cell is that of two separate faces with the oxide between them, and not of a bonded gate stack.", "check_against_measurements": "This method missed its check: for six elements, differences between mean shifts were 0.32 V off, where 0.25 was allowed and predicting no change gives 0.44. That supports a large change's direction, and not its size. The other quantities are unchecked. Measured with Dy alone, in other stacks: about −0.25 V from a 1 nm cap, of which an unknown share reached the interface (Van Elshocht et al., Journal of Vacuum Science and Technology B 27, 209, 2009). No measured shift was compared for P.", "limits": "There is no silicon channel, gate metal or fixed charge, and the layer was put at the interface by hand. The potentials have no explicit long-range electrostatics. PET-MAD's energies favour large dipoles more than r²SCAN's do, so it probably exaggerates differences between layers. The slab's free faces can set its gap. The melt's height is fixed by an assumed volume for each oxide, which the added thickness mostly repeats.", "note": "This is one small glass. Its step scatters from glass to glass by 0.6 to 1.2 V, depending on the layer, so only the mean of many is a prediction. A state's shares are as our DFT code divides it among the atoms, and another division would give other shares.", "caution": "Some of these results are doubtful; see the notes after them.", "zero_of_the_shifts": "The blank only adds HfO₂ to HfO₂, which should shift nothing, yet its vacuum step lies 0.26 ± 0.05 V from that of the stack with no layer, for an unknown cause. So the zero of these shifts is unsure by about that much, and those from the blank were mostly more negative than the measured ones.", "threshold_shift_of_all_cells_V": {"mean": -0.463, "standard_error": 0.103, "cells": 126, "mean_from_the_stack_with_no_layer": -0.189}, "r2SCAN": {"vacuum_step_hafnia_less_silica_eV": 0.543, "slab_gap_eV": 3.353, "highest_filled_state_shares": {"O": 0.95, "Si": 0.0, "Hf": 0.05, "Dy": 0.0, "P": 0.0}, "lowest_empty_state_shares": {"O": 0.66, "Si": 0.32, "Hf": 0.0, "Dy": 0.01, "P": 0.0}, "threshold_shift_V": -1.912, "largest_force_left_eV_per_angstrom": 0.117, "dopants": {"Dy": {"effective_coordination_number": 4.2, "oxygen_bond_angstrom": 2.214, "share_of_its_oxygens_on_Si": 0.33, "share_of_its_oxygens_on_Hf": 0.33}, "P": {"effective_coordination_number": 3.85, "oxygen_bond_angstrom": 1.535, "share_of_its_oxygens_on_Si": 0.1, "share_of_its_oxygens_on_Hf": 0.57}}, "Si_O_Si_bridges": 46, "oxygens_on_one_Si": 4, "O_O_bonds": 0}, "structure_from_the_learned_potentials": {"cell_angstrom": [10.5, 10.5, 30.0], "elements": "O O Si O O O O Si Si O O Si O O O Si O O Si Si Si O O Si O O O Si O O Si Si O O O O O Si Si O O O Si Si O O Si O O Si O O O O O O O O O Si O Si Si O O O O Si Si O O Si Hf O O O Hf Hf O O O Hf O Hf O Hf Hf O O Hf Hf O O O O Hf O O O O Hf Hf O Hf Hf O O O O O O O O O Hf Hf Hf Hf O O O O O Hf O O Hf O O O O Hf O O O Hf Hf O O O Hf O O O O O O O Dy O P O O O O O O O P O P O O O Dy P O P O P", "tags": "10001011101011000110110111110011001110110101000100010101111001010000100011221212111121222222212221121212211211221112122212211111111212221122122111111111111111111111111111", "positions_angstrom": [[9.675, 2.243, 11.012], [0.514, 7.755, 8.017], [7.578, 5.099, 6.055], [5.448, 2.96, 7.409], [10.216, 10.387, 12.784], [6.96, 9.418, 5.838], [8.268, 6.773, 11.968], [9.297, 5.808, 11.132], [2.738, 0.434, 9.538], [1.35, 4.02, 5.471], [1.097, 8.395, 11.739], [0.034, 3.964, 6.455], [1.223, 0.924, 10.028], [6.234, 3.156, 18.498], [3.249, 5.728, 5.701], [6.077, 6.374, 8.309], [7.47, 6.648, 5.481], [9.669, 6.235, 9.596], [10.112, 1.027, 10.11], [3.808, 7.034, 6.465], [8.037, 2.842, 11.256], [8.661, 4.347, 11.14], [5.039, 7.69, 5.636], [8.647, 0.021, 12.322], [2.738, 6.594, 12.335], [8.744, 10.43, 10.623], [7.386, 2.048, 9.948], [5.597, 4.619, 10.763], [6.71, 7.757, 7.742], [0.316, 5.029, 7.647], [7.161, 0.49, 9.702], [0.492, 8.965, 13.152], [4.504, 6.445, 7.839], [2.979, 3.756, 7.542], [7.904, 1.501, 12.595], [3.512, 10.356, 10.819], [0.241, 5.865, 11.9], [4.164, 3.02, 8.366], [1.456, 6.8, 11.401], [9.875, 7.953, 13.66], [4.05, 3.232, 5.218], [1.743, 6.387, 9.816], [5.555, 2.891, 5.803], [8.301, 7.737, 13.295], [9.461, 0.794, 8.649], [3.743, 1.508, 8.775], [9.966, 0.881, 7.12], [6.14, 10.158, 10.609], [0.534, 10.145, 6.807], [2.902, 4.169, 5.951], [2.411, 9.718, 8.546], [6.204, 5.865, 9.846], [6.595, 4.036, 5.291], [6.474, 3.518, 11.652], [0.008, 2.388, 6.843], [5.002, 0.36, 12.887], [7.813, 9.225, 12.729], [4.944, 5.495, 11.953], [4.773, 8.293, 11.922], [0.559, 6.25, 8.658], [9.084, 4.483, 5.889], [4.859, 9.907, 11.609], [1.488, 8.949, 7.461], [4.58, 3.811, 9.753], [8.576, 0.774, 6.309], [6.12, 1.372, 5.628], [6.996, 5.216, 7.59], [7.029, 0.372, 6.564], [4.308, 6.851, 12.509], [2.605, 8.134, 6.575], [6.599, 0.377, 8.188], [6.583, 7.89, 6.118], [1.75, 1.868, 19.306], [5.408, 9.084, 20.757], [6.461, 5.55, 24.774], [1.542, 0.302, 22.968], [4.164, 0.195, 20.721], [2.653, 9.049, 23.25], [1.393, 4.881, 17.333], [9.319, 3.8, 22.769], [6.984, 10.179, 14.916], [3.846, 3.883, 20.586], [0.471, 7.34, 18.897], [9.328, 3.824, 20.701], [4.019, 2.052, 24.738], [1.794, 5.732, 19.136], [0.067, 0.298, 24.355], [4.072, 0.303, 22.774], [9.268, 2.052, 24.729], [2.656, 2.052, 23.258], [7.903, 5.549, 23.246], [9.266, 5.554, 24.725], [6.462, 9.045, 24.774], [2.862, 1.908, 21.155], [1.21, 2.05, 24.782], [5.318, 0.296, 24.359], [4.069, 3.799, 22.774], [2.869, 0.133, 19.192], [2.887, 7.334, 15.671], [6.788, 3.797, 22.967], [6.923, 9.09, 19.348], [5.316, 7.297, 24.352], [0.151, 2.093, 20.555], [5.317, 3.798, 24.36], [7.905, 2.049, 23.251], [8.309, 0.234, 18.951], [0.136, 5.434, 20.413], [1.539, 3.8, 22.968], [5.808, 7.318, 19.072], [8.086, 9.091, 21.053], [9.317, 7.298, 22.762], [6.789, 0.298, 22.964], [3.841, 5.038, 18.606], [0.365, 0.262, 18.859], [9.488, 0.84, 17.462], [0.064, 3.8, 24.357], [1.617, 8.999, 19.35], [2.653, 5.551, 23.252], [1.209, 5.552, 24.776], [9.321, 0.303, 22.767], [8.242, 5.553, 21.094], [4.067, 7.297, 22.768], [6.462, 2.046, 24.778], [9.474, 0.372, 20.664], [8.381, 7.72, 18.795], [2.875, 9.056, 21.145], [4.389, 7.221, 20.631], [8.238, 2.05, 21.17], [5.405, 5.293, 20.506], [5.364, 2.246, 20.701], [2.904, 5.69, 21.12], [0.064, 7.299, 24.349], [0.127, 9.054, 20.764], [1.536, 7.3, 22.957], [4.019, 9.048, 24.724], [7.903, 9.048, 23.244], [5.712, 5.404, 18.433], [4.849, 8.84, 15.535], [6.787, 7.299, 22.957], [1.211, 9.046, 24.774], [9.515, 7.232, 20.458], [9.268, 9.05, 24.719], [4.017, 5.552, 24.729], [9.452, 9.837, 16.348], [5.117, 6.486, 16.549], [1.976, 3.788, 19.716], [3.924, 2.411, 18.788], [6.67, 9.236, 17.186], [8.82, 7.804, 16.523], [1.213, 3.447, 15.191], [8.443, 3.811, 17.244], [1.882, 9.219, 17.008], [5.647, 0.552, 19.031], [4.698, 6.817, 14.106], [8.222, 2.391, 16.642], [0.594, 2.459, 17.456], [8.876, 3.66, 18.702], [0.443, 7.375, 16.003], [1.599, 8.311, 15.86], [5.211, 0.728, 16.131], [4.447, 7.323, 15.539], [2.998, 7.466, 19.175], [7.65, 7.318, 14.676], [1.549, 9.069, 14.43], [6.138, 1.491, 14.161], [5.402, 2.079, 19.14], [7.365, 4.868, 17.046], [0.733, 3.773, 16.526], [9.691, 4.374, 16.447], [5.968, 9.913, 16.025]]}, "structure_after_r2SCAN": {"cell_angstrom": [10.5, 10.5, 30.0], "elements": "O O Si O O O O Si Si O O Si O O O Si O O Si Si Si O O Si O O O Si O O Si Si O O O O O Si Si O O O Si Si O O Si O O Si O O O O O O O O O Si O Si Si O O O O Si Si O O Si Hf O O O Hf Hf O O O Hf O Hf O Hf Hf O O Hf Hf O O O O Hf O O O O Hf Hf O Hf Hf O O O O O O O O O Hf Hf Hf Hf O O O O O Hf O O Hf O O O O Hf O O O Hf Hf O O O Hf O O O O O O O Dy O P O O O O O O O P O P O O O Dy P O P O P", "tags": "10001011101011000110110111110011001110110101000100010101111001010000100011221212111121222222212221121212211211221112122212211111111212221122122111111111111111111111111111", "positions_angstrom": [[9.619, 2.398, 10.866], [0.514, 7.755, 8.017], [7.578, 5.099, 6.055], [5.448, 2.96, 7.409], [10.139, 10.587, 12.515], [6.96, 9.418, 5.838], [8.213, 6.929, 11.862], [9.248, 5.904, 11.122], [2.694, 0.463, 9.531], [1.35, 4.02, 5.471], [0.979, 8.533, 11.445], [0.034, 3.964, 6.455], [1.182, 0.988, 9.984], [5.949, 3.556, 18.189], [3.249, 5.728, 5.701], [6.077, 6.374, 8.309], [7.47, 6.648, 5.481], [9.653, 6.231, 9.564], [10.07, 1.098, 10.108], [3.808, 7.034, 6.465], [7.986, 2.948, 11.217], [8.576, 4.463, 11.222], [5.039, 7.69, 5.636], [8.512, 0.178, 12.278], [2.646, 6.856, 12.305], [8.585, 10.582, 10.579], [7.286, 2.196, 9.894], [5.523, 4.678, 10.74], [6.71, 7.757, 7.742], [0.316, 5.029, 7.647], [7.103, 0.616, 9.701], [0.436, 9.17, 12.859], [4.504, 6.445, 7.839], [2.979, 3.756, 7.542], [7.857, 1.694, 12.506], [3.404, 10.403, 10.838], [0.193, 5.993, 11.878], [4.164, 3.02, 8.366], [1.389, 6.921, 11.326], [9.846, 8.175, 13.415], [4.05, 3.232, 5.218], [1.74, 6.374, 9.794], [5.555, 2.891, 5.803], [8.265, 7.893, 13.195], [9.461, 0.794, 8.649], [3.743, 1.508, 8.775], [9.966, 0.881, 7.12], [6.041, 10.297, 10.552], [0.534, 10.145, 6.807], [2.902, 4.169, 5.951], [2.411, 9.718, 8.546], [6.218, 5.876, 9.835], [6.595, 4.036, 5.291], [6.386, 3.615, 11.674], [0.008, 2.388, 6.843], [4.969, 0.609, 12.766], [7.706, 9.373, 12.672], [4.741, 5.599, 11.796], [4.766, 8.429, 11.852], [0.559, 6.25, 8.658], [9.084, 4.483, 5.889], [4.803, 10.058, 11.591], [1.488, 8.949, 7.461], [4.549, 3.84, 9.723], [8.576, 0.774, 6.309], [6.12, 1.372, 5.628], [6.996, 5.216, 7.59], [7.029, 0.372, 6.564], [4.238, 6.997, 12.391], [2.605, 8.134, 6.575], [6.599, 0.377, 8.188], [6.583, 7.89, 6.118], [1.383, 2.264, 18.831], [4.997, 9.503, 20.351], [6.038, 5.944, 24.311], [1.119, 0.696, 22.505], [3.777, 0.607, 20.274], [2.23, 9.442, 22.787], [1.07, 5.192, 16.823], [8.896, 4.194, 22.306], [6.958, 10.727, 14.714], [3.452, 4.279, 20.158], [0.047, 7.734, 18.298], [8.959, 4.175, 20.241], [3.596, 2.446, 24.275], [1.442, 6.107, 18.616], [-0.356, 0.692, 23.892], [3.649, 0.696, 22.311], [8.844, 2.445, 24.266], [2.233, 2.445, 22.796], [7.48, 5.943, 22.783], [8.843, 5.948, 24.262], [6.039, 9.438, 24.311], [2.454, 2.314, 20.684], [0.787, 2.444, 24.319], [4.894, 0.69, 23.896], [3.646, 4.192, 22.312], [2.492, 0.525, 18.74], [2.918, 7.755, 15.384], [6.365, 4.191, 22.504], [6.533, 9.473, 18.972], [4.893, 7.69, 23.889], [-0.208, 2.489, 20.099], [4.894, 4.192, 23.897], [7.482, 2.442, 22.789], [7.964, 0.596, 18.494], [-0.237, 5.821, 19.872], [1.116, 4.194, 22.506], [5.469, 7.694, 18.801], [7.705, 9.521, 20.629], [8.894, 7.692, 22.3], [6.366, 0.692, 22.502], [3.568, 5.457, 18.174], [0.0, 0.666, 18.4], [9.131, 1.148, 16.995], [-0.359, 4.193, 23.894], [1.25, 9.394, 18.889], [2.23, 5.945, 22.789], [0.786, 5.946, 24.313], [8.898, 0.697, 22.304], [7.864, 5.911, 20.593], [3.644, 7.691, 22.305], [6.039, 2.44, 24.315], [9.102, 0.763, 20.21], [7.991, 8.053, 18.452], [2.473, 9.441, 20.676], [3.968, 7.631, 20.21], [7.858, 2.441, 20.686], [5.007, 5.668, 20.177], [4.968, 2.625, 20.326], [2.475, 6.08, 20.64], [-0.359, 7.693, 23.886], [-0.257, 9.412, 20.27], [1.113, 7.694, 22.494], [3.596, 9.441, 24.261], [7.48, 9.442, 22.781], [5.46, 5.78, 18.156], [4.924, 9.136, 14.931], [6.364, 7.692, 22.494], [0.788, 9.44, 24.311], [9.148, 7.584, 20.039], [8.845, 9.444, 24.257], [3.594, 5.946, 24.267], [9.277, 10.042, 16.047], [5.102, 6.976, 16.364], [1.625, 4.182, 19.193], [3.615, 2.802, 18.349], [6.336, 9.612, 16.863], [8.918, 7.957, 16.424], [0.894, 3.831, 14.645], [8.142, 4.132, 16.787], [1.718, 9.624, 16.602], [5.325, 0.963, 18.634], [4.694, 6.886, 13.95], [7.821, 2.764, 16.109], [0.289, 2.769, 16.893], [8.647, 3.858, 18.2], [0.49, 7.63, 15.609], [1.572, 8.64, 15.498], [4.94, 1.038, 15.693], [4.465, 7.678, 15.25], [2.598, 7.849, 18.71], [7.687, 7.473, 14.592], [1.548, 9.356, 14.05], [5.979, 1.989, 13.941], [5.072, 2.479, 18.771], [7.134, 5.26, 16.735], [0.416, 4.094, 15.999], [9.37, 4.685, 15.941], [5.821, 10.304, 15.643]]}, "notes_on_the_results": {"known_limit": "Where our DFT code holds a lanthanide's 4f shell in the core, it uses pslibrary's PAW files with an added f projector. That projector was set by agreement with VASP, so a repeat in VASP isn't wholly independent. "}, "run_times": ["melt and quench of 2 cells with the learned potential PET-MAD, 64 runs (170 atoms): 3,767 to 6,128 s each on 4 vCPUs (AMD EPYC).", "r²SCAN relaxation in our DFT code, 128 runs (170 atoms): 126 to 942 s each on 16 vCPUs (AMD EPYC, Intel Xeon).", "HSE06 single point in our DFT code, 4 runs (170 atoms): 458 to 932 s each on 16 vCPUs (AMD EPYC, Intel Xeon)."]}